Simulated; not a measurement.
{"formula": "RaUBr6", "space_group": "Cc", "property": "magnetic ground state among collinear orders", "method": {"name": "r²SCAN+rVV10", "program": "dft", "known_error": "On compounds of Ce, Yb and the actinides in our tests, it told rightly whether a magnet has a net moment or is an antiferromagnet in 29 of 41, and gave moments to 30 of 43 that have no magnetic order."}, "notes": ["The moments are spins alone, and a site's is that within a sphere whose radius is about 0.4 of its atom's shortest bond.", "A label such as Br5 counts that element's sites, in the structure's order.", "The values with spin–orbit coupling rest on a further run, with no atom moved and the spins started along c. All the others leave it out. A small change in an actinide's spin doesn't show that the coupling matters little.", "Nearly all the compounds of Ra from which the hull is built are copies of like elements' compounds, so a missing competing phase is likelier than usual.", "A partly filled 5f shell has several states in r²SCAN, and a calculation can end in one that is up to 0.1 eV per atom above the lowest, with another gap and another ranking of the magnetic orders.", "The moments on uranium are the spins alone, without the orbital moment, which opposes the spin and is usually as large or larger. The real moments on uranium, and their order, may be quite different, or they may vanish.", "r²SCAN puts the filled 5f levels of uranium too high and the empty ones too low, so the real gap may be much wider than r²SCAN's, as it was by 1.5 to 2 eV in our tests of three dioxides.", "With spin–orbit coupling a gap in r²SCAN+rVV10 is usually too narrow, so it needn't be nearer the real one than the gap without."], "caution": "Some of these results are doubtful; see the notes after them.", "structure": {"cell": {"a": 7.807, "b": 13.045, "c": 12.403, "beta": 100.61}, "sites": [["Ra", "4a", 0, 0.0813, 0], ["U", "4a", 0.0275, 0.4183, 0.0951], ["Br", "4a", 0.0696, 0.411, 0.4689], ["Br", "4a", 0.1978, 0.3032, 0.9563], ["Br", "4a", 0.2097, 0.1309, 0.462], ["Br", "4a", 0.368, 0.455, 0.2202], ["Br", "4a", 0.3451, 0.0479, 0.2066], ["Br", "4a", 0.4708, 0.255, 0.7088]], "relaxed_in": "r²SCAN+rVV10", "starting_structure": "a guess, made by putting other elements into another crystal's structure, with its cell estimated from like compounds, by learned potentials and a fit to DFT's volumes"}, "values": {"magnetic_order": "ferromagnetic", "kind_of_order_is_decided_in_this_method": false, "net_moment_μB_per_formula_unit": 2.0, "magnetisation_T": 0.075, "site_moments_μB": {"U": 1.94, "Br5": -0.03, "Br6": -0.03}, "with_spin_orbit": {"sizes_of_spin_moments_μB": {"U": 1.82}, "net_spin_moment_μB_per_formula_unit": 1.9}, "without_it_on_the_same_k_points": {"sizes_of_spin_moments_μB": {"U": 1.94}, "net_spin_moment_μB_per_formula_unit": 2.0}, "list_of_orders": [{"order": "spins opposed in half of the U–U pairs at 6.56 Å and all at 7.60 Å", "energy_meV_per_magnetic_atom": -0.4}, {"order": "spins opposed in half of the U–U pairs at 6.56 Å and none at 7.60 Å", "energy_meV_per_magnetic_atom": -0.2}, {"order": "spins opposed in none of the U–U pairs at 6.56 Å and all at 7.60 Å", "energy_meV_per_magnetic_atom": 0.0}, {"order": "parallel spins", "energy_meV_per_magnetic_atom": 0}, {"order": "spins opposed in all of the U–U pairs at 6.56 Å and none at 7.60 Å", "energy_meV_per_magnetic_atom": 0.0}]}, "ground_state": {"method": "r²SCAN+rVV10", "program": "dft", "energy_above_hull_meV_per_atom": 47}, "notes_on_the_results": {"notes": ["By their coarse meshes of k-points, the list's energies can be several meV off.", "The lowest orders that were compared lie within 1 meV per magnetic atom of each other, so in this method the crystal would order only below about 10 K, if at all, unless other pairs of spins couple more strongly.", "The crystal's relaxation moved far from the starting structure.", "The crystal's strongest bonds, judged by their lengths, formed layers before its relaxation, and now form a three-dimensional network.", "The magnetic order is undecided, since the lowest states are too close to rank with confidence. One of them has opposed spins and no net moment, and the values are for another.", "This is the lowest state found from 13 collinear starts. The list's distances and energies, per U, are from rougher runs with fewer k-points, on the structure relaxed from parallel spins. With the full k-points, and relaxed only where that promised a gain, the best other state lies 0.3 meV per U higher. The gap depends on the order: in r²SCAN+rVV10 and on the same k-points, another state, with opposed spins and no net moment, has a gap that is 0.07 eV wider. The list leaves out further states, from 0.0 up."]}}